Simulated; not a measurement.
{"property": "formation energy and charge levels of a defect in a 2D semiconductor or insulator", "host": "monolayer WS₂ (2H)", "formula": "WS2", "defect": "the atoms of CH₂ on a site of S", "symbol": "CH₂_S", "series": ["Groups on a site of S, in monolayer WS₂, with what is put in changing", "Monolayers with CH₂ on the site of an anion, with the host changing"], "method": "Plane-wave PAW DFT in our DFT code, on a free-standing monolayer that repeats only in its plane, with no symmetry and no vibrations. r²SCAN+rVV10 made 88 rough relaxations in a cell of 48 sites at one k-point, from different sites, remade bonds, random moves and net spins, and from the lowest neutral shapes among 120 relaxations in the learned potential PET-MAD and in another. r²SCAN+rVV10 relaxed the lowest few at each charge in the main cell of 108 sites at Γ, and HSE06, which has no dispersion here, relaxed the lowest few of those, and each charge's shape at the next. r²SCAN+rVV10 also tried HSE06's lowest. rev-vdW-DF2 relaxed only r²SCAN+rVV10's lowest, or failing that HSE06's. Each of these three functionals has its own lattice, which is held. Forces were brought under 0.025 eV/Å. The charges from −2 to +2 were tried. The screened hybrid is a single point on HSE06's structure. It is r²SCAN with a share of exact exchange that follows the sheet's calculated screening, from 7% at short range to 100% at long range. Spin–orbit coupling is only in the values that name it, which are single points with any moment along the normal. Each listed charge's lowest state in the main cell was tested by our DFT code's search for lower electronic states. A charged cell is corrected to a lone defect by our own form of the dielectric-slab correction (after Komsa and others, Phys. Rev. X 4, 031044), with r²SCAN+rVV10's static polarisabilities and the far atoms' potentials.", "lab_check_and_known_error": "This kind missed its lab check for levels, sites and ionisation energies, and passed it for the type of doping. The levels were measured by tunnelling in Mo and W dichalcogenides on substrates, while these sheets are free, and are themselves uncertain by 0.1 to 0.35 eV. With spin–orbit shifts added, HSE06's one-electron levels missed 21 measured depths by 0.30 eV on average (14% of the gap, against a mark of 10%), mostly by being shallower, and ordered 87% of clearly different pairs rightly. Its charge transition levels missed 12 by 0.29 eV (15%), the screened hybrid's by 0.27 (14%), and both ordered only 55% rightly. HSE06 had the measured type of doping in 24 of 26 cases, and the site, shape or spin in 10 of 14, some of them measured on thicker crystals, and two hosts' ionisation energies missed by 3% on average. Before doubtful measurements were set aside those were 25 of 29, 10 of 15 and, for three hosts, 6%. No formation energy was checked against a measurement. In r²SCAN+rVV10, and mostly in Mo and W dichalcogenides, a cell about twice as large moved formation energies and levels by 0.02 eV on average (under 1% of the mean energy or gap), though a shallow carrier's can move by 0.2. In that functional VASP repeated 49 formation energies to 0.02 eV on average (0.7% of their mean size), and 99 levels to under 0.01 eV (0.3% of the gap). In 59 cases from across this kind, a search with three times the starts found an HSE06 state that was over 0.1 eV lower (4% of a typical gap) at 10 of 195 charges, by up to 0.85 eV, though at none in a Mo or W dichalcogenide.", "definitions": "A defect counts as named while its guests stay near their sites and no other atom leaves its own by most of a bond. Other defects of the same atoms, such as swaps, weren't searched in full. Charge transition levels are thermodynamic, between the lowest shapes and spins found at each charge, and include the weakly screened energy of charging a sheet in vacuum. Of the band gaps, only the screened hybrid's and G₀W₀'s have that energy too, so a level just beyond another method's edge (a negative depth) can be inside a free sheet's gap. The screened hybrid's depths can be a few tenths of an eV too large, as its gap is mostly wider than G₀W₀'s and lacks spin–orbit coupling. A substrate or a dielectric would narrow the gap, and make donors and acceptors shallower. A carrier spreads over the cell if its mean weight on the outer half of the atoms is over 60% of that on all. A charge that is only such a carrier isn't counted, and a method that doesn't hold a charge has no value for its levels. A defect that is positive at mid-gap acts as a donor, and one that is negative as an acceptor, while a neutral one may still be a deep trap. There two charges are given where a level lies within 0.1 eV, and a neutral defect's spread carrier counts as given up. The screening length is 2π times the in-plane polarisability. One-electron levels are Kohn–Sham eigenvalues above that method's valence band, aligned by the far atoms with no charge correction. They're among the ten bands on either side of the last filled one, less those that spread over the cell. Without spin or spin–orbit coupling each holds two electrons. HSE06's solid reservoirs have r²SCAN+rVV10's cells, which are scaled to its own minimum unless they hold layers, chains or molecules. In a limit that is rich in one of the host's elements, the monolayer sets the other's, and no further compound is considered. A method in which the monolayer is unstable against its elements has no such limits. Heights count from the bent sheet, and nearest atoms are in Å from the defect's middle, with z along the normal. Moments are Hirshfeld's. A small v is a vacancy.", "notes": ["At the charge +2, r²SCAN+rVV10 didn't hold a further hole at the defect.", "At the charge +1, HSE06 didn't hold a further hole at the defect.", "At the charge -1, HSE06 didn't hold a further electron at the defect.", "At the charge -2, r²SCAN+rVV10 didn't hold a further electron at the defect."], "host_values": {"lattice_constants_Å": {"HSE06": [3.159], "r²SCAN+rVV10": [3.17], "rev-vdW-DF2": [3.173]}, "bonds_in_HSE06_Å": {"W–S": [2.4]}, "band_gap_eV": {"HSE06": 2.36, "screened hybrid": 2.93, "r²SCAN+rVV10": 1.97, "rev-vdW-DF2": 1.86, "r²SCAN+rVV10 with spin–orbit coupling": 1.71, "G₀W₀ from r²SCAN, on HSE06's structure": 2.7}, "valence_band_from_the_vacuum_eV": {"HSE06": -6.11, "screened hybrid": -6.43, "r²SCAN+rVV10": -5.95, "rev-vdW-DF2": -5.93, "r²SCAN+rVV10 with spin–orbit coupling": -5.72}, "static_screening_length_in_r²SCAN+rVV10_Å": 37.7, "formation_energy_eV_per_formula_unit": {"HSE06": -2.74, "r²SCAN+rVV10": -2.55, "rev-vdW-DF2": -2.49}}, "formation_energy_when_neutral_eV": {"from graphite, H₂ gas and α-S": {"HSE06": 2.11, "r²SCAN+rVV10": 2.08, "rev-vdW-DF2": 2.1}, "on the two limits": "They are lower bounds, since a guest's own compounds with the host's elements may form first, which can raise them by several eV.", "W-rich, with C from graphite and H from H₂ gas": {"HSE06": 0.74, "r²SCAN+rVV10": 0.81, "rev-vdW-DF2": 0.86}, "S-rich, with C from graphite and H from H₂ gas": {"HSE06": 2.11, "r²SCAN+rVV10": 2.08, "rev-vdW-DF2": 2.1}}, "charge_with_the_Fermi_level_at_mid_gap": {"HSE06": "0", "screened hybrid": "0", "r²SCAN+rVV10": "0", "rev-vdW-DF2": "0"}, "charges_stable_within_the_gap": {"HSE06": [0], "screened hybrid": [0]}, "charge_transition_levels": [], "agreement_of_the_methods": "HSE06, r²SCAN+rVV10 and rev-vdW-DF2 agree on the sign of the formation energy from the elements, and span 0.03 eV, or 1% of the largest. HSE06, screened hybrid, r²SCAN+rVV10 and rev-vdW-DF2 agree on its charge at mid-gap.", "states": [{"charge": 0, "method": "HSE06", "net_spin_μB": 0, "structure": "One C lies 0.32 Å inwards and 0.14 Å sideways from a site of S, with 2 H at 1.09 and 1.16 Å and 3 W at 2.14 (×2) and 2.28 Å. One H lies 0.70 Å outwards and 0.55 Å sideways from a site of S, with 1 C at 1.09 Å. One H lies 0.13 Å outwards and 0.93 Å sideways from a site of S, with 1 C at 1.16 Å and 1 W at 1.88 Å.", "Bader_charges_e": ["C -0.86", "H +0.10", "H +0.01"], "one_electron_levels_in_the_gap_eV": {"HSE06": [], "r²SCAN+rVV10 with spin–orbit coupling": []}, "nearest_atoms": ["C 0.00 0.22 1.22", "H 0.00 0.63 2.24", "H 0.00 -0.85 1.68", "W 0.00 -1.70 0.00", "W 1.56 0.97 -0.04", "W -1.55 0.97 -0.04", "S -1.59 -2.65 1.55", "S 1.59 -2.65 1.55", "S -1.57 2.79 1.53", "S 1.57 2.79 1.53", "S 0.00 0.07 -1.62", "S 3.13 0.08 1.54", "S -3.12 0.08 1.54", "W -3.16 -1.74 -0.01", "W 3.16 -1.74 -0.01"]}], "lowest_neutral_shapes_of_the_search": [{"method": "r²SCAN+rVV10, roughly, in the small cell", "above_the_lowest_eV": 0.0, "net_spin_μB": 0, "structure": "One C lies 0.31 Å inwards and 0.15 Å sideways from a site of S, with 2 H at 1.09 and 1.16 Å and 3 W at 2.15 (×2) and 2.29 Å. One H lies 0.71 Å outwards and 0.55 Å sideways from a site of S, with 1 C at 1.09 Å. One H lies 0.13 Å outwards and 0.92 Å sideways from a site of S, with 1 C at 1.16 Å and 1 W at 1.89 Å."}, {"method": "r²SCAN+rVV10, roughly, in the small cell", "above_the_lowest_eV": 0.16, "net_spin_μB": 0, "structure": "One C lies 0.30 Å inwards and 0.10 Å sideways from a site of S, with 2 H at 1.10 Å and 3 W at 2.14 and 2.22 (×2) Å. One H lies 0.45 Å outwards and 0.80 Å sideways from a site of S, with 1 C at 1.10 Å and 1 W at 2.31 Å. One H lies 0.44 Å outwards and 0.81 Å sideways from a site of S, with 1 C at 1.10 Å and 1 W at 2.31 Å."}, {"method": "r²SCAN+rVV10, roughly, in the small cell", "above_the_lowest_eV": 0.55, "net_spin_μB": 0, "structure": "One C lies 0.43 Å inwards from a site of S, with 1 H at 1.09 Å and 3 W at 2.11 and 2.15 (×2) Å. One H lies 0.66 Å outwards from a site of S, with 1 C at 1.09 Å. One H lies 0.06 Å from the sheet's middle plane, in a hollow, with 3 W at 1.84 Å."}, {"method": "r²SCAN+rVV10, roughly, in the small cell", "above_the_lowest_eV": 0.83, "net_spin_μB": 0, "structure": "One C lies 0.43 Å inwards from a site of S, with 1 H at 1.09 Å and 3 W at 2.11 (×2) and 2.13 Å. One H lies 0.66 Å outwards from a site of S, with 1 C at 1.09 Å. One H lies 1.24 Å beyond the sheet's outer plane of atoms, in line with a site of S along the normal, with 1 S at 1.36 Å."}], "run_times": ["r²SCAN+rVV10 single point in our DFT code (48 atoms): 13 s on 4 vCPUs (AMD EPYC).", "r²SCAN+rVV10 rough relaxations of the search, up to eight in turn, in our DFT code, 17 runs (50 atoms): 53 to 1,108 s each on 4 vCPUs (AMD EPYC, Intel Xeon).", "relaxations with a learned potential, and not DFT (50 atoms): 6 s on one shared H100.", "relaxations with the learned potential PET-MAD, and not DFT (50 atoms): 135 s on 16 vCPUs (AMD EPYC).", "r²SCAN+rVV10 single point in our DFT code, 3 runs (108 to 110 atoms): 25 to 33 s each on 16 vCPUs (AMD EPYC).", "r²SCAN+rVV10 relaxation in our DFT code, 10 runs (110 atoms): 65 to 341 s each on 16 vCPUs (AMD EPYC, AMD EPYC 9755, Intel Xeon).", "HSE06 single point in our DFT code (108 atoms): 15 s on one H200.", "HSE06 relaxation in our DFT code (110 atoms): 278 s on 16 vCPUs (AMD EPYC 9755).", "HSE06 relaxation in our DFT code, 2 runs (110 atoms): 24 to 47 s each on one H100.", "HSE06 search for a lower electronic state in our DFT code (110 atoms): 58 s on one H100.", "r²SCAN+rVV10 search for a lower electronic state in our DFT code (110 atoms): 390 s on 16 vCPUs (AMD EPYC 9755).", "screened hybrid single point in our DFT code (108 atoms): 26 s on one H100.", "screened hybrid single point with a search for a lower electronic state in our DFT code (110 atoms): 45 s on one H100.", "rev-vdW-DF2 single point in our DFT code (108 atoms): 22 s on 16 vCPUs (AMD EPYC).", "rev-vdW-DF2 relaxation with a search for a lower electronic state in our DFT code (110 atoms): 61 s on 16 vCPUs (AMD EPYC).", "r²SCAN+rVV10 spin–orbit single point in our DFT code (108 atoms): 12 s on one H200.", "r²SCAN+rVV10 spin–orbit single point with a search for a lower electronic state in our DFT code (110 atoms): 26 s on one H100."]}